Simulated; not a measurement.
{"formula": "Na2PuBr5", "space_group": "Cmcm", "property": "relaxed structure and formation energy", "method": {"name": "r²SCAN+rVV10", "program": "dft", "known_error": "On compounds of Pa to Cm in our tests, with or without rVV10, it missed over 50 measured formation enthalpies by 0.07 to 0.08 eV per atom and 147 volumes by 2.2% on average."}, "notes": ["A learned potential took the relaxation's first steps, and DFT finished it. No distortion of lower symmetry was looked for, except any that an order of spins or orbitals brings, so the crystal may be unstable against one.", "The values with spin–orbit coupling rest on a further run, with no atom moved and the spins started along c. All the others leave it out. With Pa to Cm we haven't tested the coupling's effect on the formation energy against measurement, and it can differ much between functionals and between programs.", "The hull is built from a list of measured and predicted phases of these elements, in the same method. Most of those were relaxed by a learned potential and then loosely by DFT, which in a few left the potential's cell as it was.", "In our tests the cohesive energies of Th to Cm missed by up to 1 eV per atom.", "The density takes Pu's mass number as 244.", "A label such as Br1 counts that element's sites, in the structure's order.", "The formation energy is relative to bcc Na, distorted δ-Pu (not its usual form, antiferromagnetic in r²SCAN+rVV10, unlike the real metal) and solid Br₂.", "Our list of phases has no other structure of this formula, so none was compared.", "A partly filled 5f shell has several states in r²SCAN, and a calculation can end in one that is up to 0.1 eV per atom above the lowest, with another gap and another ranking of the magnetic orders.", "The moments on plutonium are the spins alone, without the orbital moment, which opposes the spin and is usually as large or larger. The real moments on plutonium, and their order, may be quite different, or they may vanish. With five 5f electrons plutonium's real moment is about 1 μB at most, and with six it is zero, so a larger spin here doesn't mean a larger real moment.", "Plutonium has no stable isotope, so this crystal is radioactive.", "r²SCAN+rVV10 can choose the wrong magnetic order, or give one to a crystal that really has none."], "caution": "Some of these results are doubtful; see the notes after them.", "structure": {"cell": {"a": 5.751, "b": 13.723, "c": 14.216}, "sites": [["Na", "8f", 0, 0.1533, 0.0543], ["Pu", "4c", 0, 0.8013, 0.25], ["Br", "4c", 0, 0.2561, 0.25], ["Br", "8f", 0, 0.0469, 0.6198], ["Br", "8f", 0, 0.323, 0.584]], "relaxed_in": "r²SCAN+rVV10", "before_relaxation": {"source": "a calculated one from the Alexandria database", "space_group": "Cmcm", "cell": {"a": 5.764, "b": 14.479, "c": 14.531}, "sites": [["Na", "8f", 0, 0.1501, 0.0551], ["Pu", "4c", 0, 0.8113, 0.25], ["Br", "4c", 0, 0.2693, 0.25], ["Br", "8f", 0, 0.0464, 0.6189], ["Br", "8f", 0, 0.3108, 0.5899]]}}, "values": {"formation_energy_eV_per_atom": -1.791, "energy_above_hull_meV_per_atom": 77, "cohesive_energy_eV_per_atom": 3.46, "band_gap_eV": 0.94, "gap_is_direct": true, "least_direct_gap_eV": 0.94, "density_g_per_cm3": 4.08, "volume_Å3_per_atom": 35.06, "magnetic_order": "ferromagnetic", "kind_of_order_is_decided_in_this_method": false, "net_moment_μB_per_formula_unit": 5.0, "formation_energy_with_spin_orbit_eV_per_atom": -1.772, "band_gap_with_spin_orbit_eV": 0.88, "dimensions_of_bonding": 3, "is_polar": false, "nearest_neighbours_Å": {"Pu–Br": 2.79, "Na–Br": 2.87}, "neighbours": {"Na": "6 Br at 2.87 to 3.12 Å [NaBr₆ octahedron, angles 78 to 103°]", "Pu": "6 Br (2 at 2.79, 2 at 2.91 and 2 at 2.94 Å) [PuBr₆ octahedron, angles 83 to 108°]", "Br1": "2 Pu at 2.94 Å and 2 Na at 3.12 Å", "Br2": "1 Pu at 2.79 Å and 2 Na at 2.87 and 2.90 Å", "Br3": "1 Pu at 2.91 Å and 3 Na (2 at 2.92 and 1 at 3.05 Å)"}, "lowest_mixture_of_other_formulas": [{"formula": "NaBr", "space_group": "Fm-3m", "share_of_atoms": 0.5, "formation_energy_eV_per_atom": -1.8, "structure_is_from": "the Materials Project"}, {"formula": "PuBr3", "space_group": "C2/m", "share_of_atoms": 0.5, "formation_energy_eV_per_atom": -1.936, "structure_is_from": "the Materials Project"}], "energy_above_that_mixture_meV_per_atom": 77}, "notes_on_the_results": {"notes": ["Through its 6 Br, Na shares edges with 3 Na and 3 Pu, and corners with 3 Na (Na–Br–Na 126 to 159°) and 1 Pu. Through its 6 Br, Pu shares edges with 6 Na, and corners with 2 Na and 2 Pu (Pu–Br–Pu 156°).", "The magnetic order is undecided, since the lowest states are too close to rank with confidence.", "The band gap is direct, at the zone-boundary point k = (0.5, 0.5, 0). Both edges of the gap belong to the majority spin. r²SCAN puts the filled 5f levels of plutonium too high and the empty ones too low, so the real gap may be much wider than r²SCAN's, as it was by 1.5 to 2 eV in our tests of three dioxides. Here k is in the reciprocal axes of the conventional cell."]}, "run_times": {"relaxation_and_ground_state": ["The learned potential PET-OMat, first guess at the structure, which DFT may not use (16 atoms): 10 s on 4 vCPUs (AMD EPYC).", "r²SCAN+rVV10 single point, 3 runs (16 atoms, spin-polarised): from 77 s (16 k-points) to 2.1 min (24 k-points, light settings) on 4 vCPUs (Intel Xeon), summing to 4.9 min.", "r²SCAN+rVV10 single point, 10 runs (spin-polarised): from 24 s (16 atoms, 48 k-points, light settings) to 3.9 min (64 atoms, 12 k-points, light settings) on 16 vCPUs (Intel Xeon), summing to 12 min.", "r²SCAN+rVV10 relaxation, 3 runs (16 atoms, spin-polarised): from 2.1 min (80 k-points, 2 steps) to 6.9 min (30 k-points, 14 steps) on 16 vCPUs (Intel Xeon), summing to 12 min.", "r²SCAN+rVV10 single point with band energies, 3 runs (16 atoms, spin-polarised): from 50 s (24 k-points, bands at 10 k-points) to 96 s (80 k-points, bands at 50 k-points) on 16 vCPUs (Intel Xeon), summing to 3.5 min.", "r²SCAN+rVV10+SOC single point with band energies (16 atoms, 24 k-points, bands at 10 k-points): 3.9 min on 16 vCPUs (Intel Xeon).", "Together these used 8.5 vCPU-hours."]}}